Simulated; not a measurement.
{"formula": "TlZnInF6", "space_group": "Imma", "property": "orbital make-up of the electronic states", "method": {"name": "r²SCAN, with Löwdin's projections of the states", "program": "our DFT code", "known_error": "In our tests on 61 crystals, our DFT code and VASP agreed within 0.05 eV on a centre and 1 point on a share nine times in ten, but another choice of orbitals often changes a share by 10 to 60% of itself, and typically moves a centre by 0.1 eV, or by 0.3 for an early metal's d and 0.7 for a metal's p."}, "notes": ["Our DFT code projects the states on free atoms' orbitals, made orthogonal by Löwdin's method, and our own script averages over energy, so counts and shares are approximate.", "A shell's centre is the mean energy of the middle 80% of its filled states, over all its element's atoms, and its marks are the means around their 10% and 90% points. Its count includes its share of the bonds, so a formally empty shell has one too.", "What a shell has below the lowest energy that is counted, as in the 2s bands of N, O and F, is left out, so its count can be short.", "In our tests against measurement (in arXiv:1505.05245 and arXiv:2007.11150), r²SCAN put the d states of Zn and Cd 1.6 to 3.2 eV too high.", "Energies are from the valence-band top, and states are counted down to −12 eV, or −17 for Tl 6s, Zn 3d and In 5s. A shell may have gaps between its marks, so its centre is a mean and needn't be a level. Weight in a distant band can pull a mark far out, and the centre too.", "The shares of the highest filled and the lowest empty state are means over any states that are degenerate with them. Those within 0.3 eV can differ, since a flatter band nearby can outweigh that state.", "The rest of the states lies in shells that aren't named, such as most elements' outer s, or in no orbital, as between the atoms. Most metals' empty p shells aren't projected on, so their neighbours' counts and shares take in part of that weight.", "These states are calculated without spin–orbit coupling, which would split In 5p and Tl 6p.", "The remaining notes are on the crystal's structure and ground state.", "Without spin–orbit coupling, the gap in r²SCAN of a halide of Tl or Pb is typically about 10% too narrow.", "With spin–orbit coupling a gap in r²SCAN is usually too narrow, so it needn't be nearer the real one than the gap without."], "structure": {"cell": {"a": 7.389, "b": 7.772, "c": 10.863}, "sites": [["Tl", "4e", 0, 0.25, 0.5398], ["Zn", "4c", 0.25, 0.25, 0.25], ["In", "4a", 0, 0, 0], ["F", "4e", 0, 0.25, 0.3068], ["F", "4e", 0, 0.25, 0.9259], ["F", "16j", 0.2095, 0.0678, 0.1166]], "relaxed_in": "r²SCAN", "starting_structure": "a calculated one from the Alexandria database"}, "values": {"filled_shells": {"Tl 6s": {"electrons_per_atom": 1.9, "centre_eV": -2.43, "lower_mark_eV": -4.6, "upper_mark_eV": -1.1}, "Tl 6p": {"electrons_per_atom": 0.3, "centre_eV": -2.7, "lower_mark_eV": -4.5, "upper_mark_eV": -1.1}, "Zn 3d": {"electrons_per_atom": 10.0, "centre_eV": -2.99, "lower_mark_eV": -4.7, "upper_mark_eV": -0.9}, "In 5s": {"electrons_per_atom": 0.4, "centre_eV": -5.6, "lower_mark_eV": -6.1, "upper_mark_eV": -3.4}, "In 5p": {"electrons_per_atom": 0.5, "centre_eV": -3.88, "lower_mark_eV": -4.9, "upper_mark_eV": -2.3}, "F 2p": {"electrons_per_atom": 5.6, "centre_eV": -2.89, "lower_mark_eV": -4.9, "upper_mark_eV": -1.5}}, "shares_within_0.3_eV_of_the_valence_band_top_percent": {"F 2p": 54, "Zn 3d": 44, "the rest": 2}, "shares_within_0.3_eV_of_the_conduction_band_bottom_percent": {"Tl 6p": 66, "In 5s": 13, "F 2p": 9, "In 5p": 1, "the rest": 10}, "shares_of_the_highest_filled_state_percent": {"F 2p": 56, "Zn 3d": 42, "the rest": 2}, "shares_of_the_lowest_empty_state_percent": {"Tl 6p": 48, "In 5s": 25, "F 2p": 11, "the rest": 15}}, "ground_state": {"method": "r²SCAN", "program": "our DFT code", "energy_above_hull_meV_per_atom": 24, "magnetic_order": "none"}, "run_times": {"this_property": ["Our DFT code, r²SCAN single point with density of states (18 atoms, 5×5×5 k-mesh, 11×11×11 k-mesh for the density of states): 48 s on 16 vCPUs (Intel Xeon)."]}}